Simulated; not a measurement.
{"film": "amorphous In–Ga–Zn oxide (In:Ga:Zn = 1:3:6)", "defect": "two H in an oxygen vacancy", "method": "Plane-wave PAW DFT in VASP 6.6.1, with the potentials In_d, Ga_d_GW, Zn, O and H, at 450 eV, in a periodic amorphous cell of about 72 metal atoms, made self-consistent at the one k-point (¼, ¼, ¼). Each run begins with a rough one in PBEsol, which in a charged cell gives a BRMIX warning, as it starts from neutral atoms. Every run is a single point at a structure that r²SCAN relaxed in our DFT code, in a cell that a learned potential had quenched. A defect's structure is a minimum from a search about one site. It needn't be the lowest there, nor its charge the stable one. The cell has one defect for about 100 O, and a uniform background cancels any charge. Its O are matched to the perfect film's by the least movement, which also names any vacant site, and a distance from the defect is from the nearest of that site and its H. r²SCAN and LAK are meta-GGAs, and HSE06 is a screened hybrid. A quadrupole coupling, as NMR sees it, is C_Q = eQV_zz/h, where V_zz is the largest principal value in size of the electric field gradient at the nucleus, with the atoms at rest and no spin. η is that tensor's asymmetry, from 0 to 1, and near 1 the sign of C_Q means little. Q is 2.85783 for ²H, −25.58 for ¹⁷O, 772 for ¹¹⁵In, 107 for ⁷¹Ga and 122 for ⁶⁷Zn, in mb (Pyykkö, Mol. Phys. 116, 1328, 2018), the last good to 8%. The cores are frozen, so their polarisation is left out. The atoms described are any H, any hydroxyl's O, the nearest metal to any H on metal and, where electrons are trapped, the nearby metal or pair of metals whose spheres gain most s electrons in r²SCAN. Beside an H, those must also match the metals that hold the electrons in our DFT code. If that leaves no O or no metal, the most changed one is added, which is that within 4 Å whose 1s level the defect moves most, up or down. In, Ga and Zn count as bonded to O within 2.65, 2.35 and 2.5 Å, and to H within 2.45, 2.2 and 2.25, and H to O within 1.3.", "film's_making": "The film is modelled by 8 cubic, periodic and stoichiometric cells of 154 atoms, with no surface and no hydrogen of their own. A learned potential cooled each from a melt, at 10 K/ps from 1,900 to 700 K, at no pressure. r²SCAN relaxed the cells to zero pressure, though a cube keeps a shear stress of about 1 GPa, and aged them: it put a vacancy (neutral, and +2) or a proton at each O, or a hydride beside each metal atom, relaxed, undid that and relaxed again, and kept any form that was over 0.04 eV lower with no O–O or metal–metal bond. A wider search can still find lower ones. A sputtered or ALD film isn't made so, and its structure may differ.", "known_errors": "Against PySCF's r²SCAN with all electrons in 11 small molecules, the gradients at In, Ga and Zn were on average 10 to 12% too small with the usual potentials, and 2 to 4% with semicore ones, which free the next s and p shells. With either they were about 4% too small at O, and 3% too large at H. In four cells of amorphous InGaZnO₄, semicore potentials raised In's by 10%, Ga's by 9% and Zn's by 4%. No value here is corrected for that. In five defects' cells with the usual potentials, a cutoff of 600 eV or four k-points moved an element's in r²SCAN by under 1% on average. No larger cell was tried, and no second code has repeated a film.", "lab_check": "Against seven measured couplings of Zn, Ga and O in crystalline oxides and hydroxides, r²SCAN's median miss was 20%, which misses our bar of 15%, LAK's 20% and HSE06's 18%. r²SCAN's were 20 to 26% too small at three Ga, 43% at the one Zn, and up to 17% too large at three O. With semicore potentials, which we tried afterwards, its median miss was 18%. We found none at In or H, or in a film.", "series": "Quadrupole couplings: pairs of H in oxygen vacancies in amorphous In–Ga–Zn oxide (In:Ga:Zn = 1:3:6)", "cell": {"name": "cell 3, site 120", "atoms_with_no_defect": "In7 Ga21 Zn42 O84", "side_Å": 12.53, "film's_density_g/cm³": 5.44}, "charge": "0", "hydrogen_is": "two H on metals", "metals_about_the_vacant_site_in_the_perfect_film": "GaZn3", "atoms_within_4_Å_of_the_defect_or_described_below,_by_their_numbers_in_this_cell,_xyz_in_Å": "the vacant site: -2.03 -0.24 0.63; H 153: 0.00 0.00 0.00; H 154: -2.75 -0.10 0.58; Ga 8: 0.08 1.29 0.86; Zn 52: -3.07 1.42 0.84; Zn 60: -3.39 -0.77 -0.87; Zn 45: 1.87 1.35 -1.23; O 115: 0.34 1.36 -2.28; O 124: 0.89 0.75 2.46; Zn 32: -1.98 -2.21 2.57; O 118: -1.36 2.44 0.67; O 88: -1.44 -0.53 3.34; O 129: -3.90 -2.14 2.28; In 5: -0.43 -0.48 -2.82; O 145: -3.34 -2.70 -0.62; O 111: -5.25 -0.56 -0.87; O 70: -2.45 -0.17 -2.39; O 94: 0.01 -2.29 -1.92; O 130: 1.15 2.79 0.18; O 84: -5.36 0.41 2.17; O 73: 2.98 0.77 0.35; O 99: -1.03 -3.14 1.18; O 91: -3.07 2.09 2.86; Zn 69: -1.28 -3.13 -0.76; Zn 35: 0.85 -3.01 1.21; Ga 21: -6.20 0.02 0.57; O 81: -4.04 3.12 0.83; Ga 24: -2.55 0.80 3.98; Ga 12: -4.25 -3.30 0.89; O 143: 2.71 -0.81 -2.16; Zn 37: 3.39 -1.13 -0.33; Ga 22: -4.98 -1.03 3.30; Ga 13: 2.78 0.80 2.20; Ga 14: 0.39 -0.58 3.67; O 123: 2.58 -2.67 0.54; Zn 46: -0.52 3.72 -0.64; Zn 58: -5.06 2.36 2.45", "nuclei": [{"nucleus": "²H of atom 153", "is": "an H on metal", "neighbours_(and_how_many_O_each_metal_has)": "Ga at 1.55 Å (3 O); nearest O at 2.67 and 2.73 Å", "C_Q_MHz": {"r²SCAN": 0.075, "LAK": 0.078, "HSE06": 0.076}, "η": {"r²SCAN": 0.02, "LAK": 0.03, "HSE06": 0.02}}, {"nucleus": "²H of atom 154", "is": "an H on metal", "neighbours_(and_how_many_O_each_metal_has)": "Zn at 1.57 Å (3 O), Zn at 1.72 Å (3 O); nearest O at 2.89 and 2.90 Å", "C_Q_MHz": {"r²SCAN": 0.067, "LAK": 0.07, "HSE06": 0.069}, "η": {"r²SCAN": 0.51, "LAK": 0.51, "HSE06": 0.53}}, {"nucleus": "¹⁷O of atom 130", "is": "the most changed O within 4 Å", "neighbours_(and_how_many_O_each_metal_has)": "Ga at 1.84 Å (4 O), Ga at 1.96 Å (3 O), Zn at 2.08 Å (4 O), Zn at 2.14 Å (5 O)", "from_the_defect_Å": 3.02, "in_the_perfect_film": "Ga at 1.80 Å (4 O), Zn at 1.95 Å (4 O), Zn at 1.96 Å (4 O)", "moved_from_there_Å": 0.68, "in_the_perfect_film_in_r²SCAN": {"C_Q_MHz": 4.12, "η": 0.86}, "C_Q_MHz": {"r²SCAN": -3.43, "LAK": -3.29, "HSE06": -3.56}, "η": {"r²SCAN": 0.87, "LAK": 0.89, "HSE06": 0.84}}, {"nucleus": "⁷¹Ga of atom 8", "is": "the nearest metal to an H on metal", "neighbours": "O at 1.85, 1.88 and 1.96 Å; H at 1.55 Å; nearest metal Zn at 2.75 Å", "from_the_defect_Å": 1.55, "in_the_perfect_film": "O at 1.84, 1.85, 1.87 and 1.91 Å; nearest metal Zn at 2.86 Å", "moved_from_there_Å": 0.83, "in_the_perfect_film_in_r²SCAN": {"C_Q_MHz": -4.9, "η": 0.25}, "C_Q_MHz": {"r²SCAN": 30.8, "LAK": 30.8, "HSE06": 31.5}, "η": {"r²SCAN": 0.83, "LAK": 0.82, "HSE06": 0.82}}, {"nucleus": "⁶⁷Zn of atom 52", "is": "the nearest metal to an H on metal", "neighbours": "O at 1.96, 2.00 and 2.12 Å; H at 1.57 Å; nearest metal Zn at 2.73 Å", "from_the_defect_Å": 1.57, "in_the_perfect_film": "O at 1.96, 1.99, 2.09, 2.24 and 2.35 Å; nearest metal Zn at 2.76 Å", "moved_from_there_Å": 0.22, "in_the_perfect_film_in_r²SCAN": {"C_Q_MHz": 34.3, "η": 0.81}, "C_Q_MHz": {"r²SCAN": -31.7, "LAK": -32.0, "HSE06": -33.6}, "η": {"r²SCAN": 0.62, "LAK": 0.63, "HSE06": 0.58}}], "other_atoms_within_4_Å": {"columns": "the atom (and its neighbours), its distance from the defect in Å, C_Q in MHz in the perfect film in r²SCAN, the same here in r²SCAN, LAK and HSE06, and η here in r²SCAN", "rows": ["Zn 60 (3 O and 1 H, was 4 O) 1.72 22.0 -19.7 -19.6 -20.0 0.52", "Zn 45 (5 O, was 4 O) 2.62 -22.4 -30.1 -30.6 -31.3 0.84", "O 115 (In2Zn, was InGaZn) 2.67 5.68 4.14 3.74 4.41 0.21", "O 124 (Ga3) 2.73 5.56 5.05 4.67 5.26 0.68", "Zn 32 (4 O) 2.76 -13.1 19.7 20.2 20.3 0.57", "O 118 (InGaZn2) 2.76 -3.48 -2.68 -2.56 -2.79 0.56", "O 88 (Ga2Zn) 2.79 5.33 5.29 4.91 5.47 0.48", "O 129 (Ga2Zn) 2.89 5.61 5.61 5.26 5.77 0.75", "In 5 (5 O) 2.89 -164 -237 -234 -254 0.89", "O 145 (GaZn3) 2.92 3.28 3.68 3.53 3.75 0.56", "O 111 (GaZn2, was GaZn3) 2.93 3.14 3.70 3.41 3.81 0.50", "O 70 (In2Zn) 2.99 5.98 5.20 4.62 5.52 0.34", "O 94 (InZn2) 2.99 4.57 5.31 4.91 5.54 0.29", "O 84 (Ga2Zn) 3.09 4.77 4.87 4.49 5.07 0.24", "O 73 (GaZn3) 3.10 2.71 3.36 3.27 3.39 0.85", "O 99 (Zn4, was Zn3) 3.11 2.93 -2.91 -2.72 -3.03 0.86", "O 91 (InGaZn2) 3.17 -3.33 -3.10 -2.87 -3.28 0.37", "Zn 69 (4 O) 3.30 33.1 27.2 27.7 27.5 0.30", "Zn 35 (4 O) 3.36 33.2 -42.5 -42.8 -44.7 0.71", "Ga 21 (4 O) 3.45 23.1 22.8 22.8 23.7 0.22", "O 81 (In2Zn2) 3.48 2.25 2.04 1.92 2.18 0.80", "Ga 24 (4 O) 3.52 -15.7 -13.8 -13.7 -14.2 0.36", "Ga 12 (4 O) 3.54 15.9 15.8 15.7 16.3 0.75", "O 143 (GaZn3, was GaZn2) 3.56 4.20 3.53 3.24 3.65 0.72", "Zn 37 (4 O) 3.59 19.3 26.4 26.9 27.1 0.51", "Ga 22 (4 O, was 5 O) 3.63 -6.5 9.8 9.9 10.2 0.92", "Ga 13 (4 O) 3.64 -18.3 -23.2 -23.4 -24.5 0.66", "Ga 14 (4 O) 3.73 12.1 8.8 8.9 9.1 0.27", "O 123 (GaZn2, was GaZn3) 3.75 3.50 4.99 4.79 5.14 0.25", "Zn 46 (4 O) 3.81 -22.2 -31.2 -31.4 -32.7 0.76", "Zn 58 (4 O) 3.86 30.1 -28.7 -28.8 -30.0 0.93"]}, "run_times": ["r²SCAN ground state, with core levels and field gradients, in VASP, 2 runs (154 to 155 atoms): 355 to 520 s each on 16 vCPUs (AMD EPYC, Intel Xeon).", "LAK ground state, with core levels and field gradients, in VASP (155 atoms): 443 s on 16 vCPUs (AMD EPYC).", "HSE06 ground state, with core levels and field gradients, in VASP (155 atoms): 2,884 s on 16 vCPUs (Intel Xeon)."]}